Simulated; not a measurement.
{"formula": "CsK2(CO3)2", "space_group": "C2/m", "property": "electric field gradients and quadrupole couplings", "method": {"name": "r²SCAN", "program": "dft", "known_error": "In our tests on 74 crystals, none a known magnet or with a U, 83 quadrupole couplings lay typically 10% from the measured ones, but small ones can be far off, and in four salts with nearly degenerate d orbitals Fe's Mössbauer splittings were mostly 1.6 to 3 times too large."}, "notes": ["The gradients are for atoms at rest. Vzz is the tensor's principal value of largest size. A coupling is the size of eQVzz/h, for the isotope's tabulated quadrupole moment Q (Stone, IAEA, INDC(NDS)-0833, 2021). A site's number counts its element's sites in the structure's order.", "The gradients are those of the magnetic state, whose order, uneven filling of the orbitals or slight distortion can give a site a gradient or an asymmetry that the structure's symmetry forbids. Where it makes a site's atoms differ, the largest is given. An NQR line leaves out the hyperfine field of that order, which would split it.", "The remaining notes are on the crystal's structure and ground state.", "r²SCAN can give a metal moments that are too large, or that the real one lacks, and can choose the wrong order."], "caution": "Some of these results are doubtful; see the notes after them.", "values": {"sites": {"Cs": {"Vzz_1e21_V_per_m2": -15.6, "asymmetry": 0.59, "isotope": "133Cs", "quadrupole_coupling_size_MHz": 1.29, "highest_NQR_line_MHz": 0.266}, "K": {"Vzz_1e21_V_per_m2": 1.76, "asymmetry": 0.19, "Vzz_axis": "at 37° to its shortest bond (to O)", "isotope": "39K", "quadrupole_coupling_size_MHz": 2.56, "highest_NQR_line_MHz": 1.29}, "C": {"Vzz_1e21_V_per_m2": 3.04, "asymmetry": 0.06}, "O1": {"Vzz_1e21_V_per_m2": 9.12, "asymmetry": 0.41, "isotope": "17O", "quadrupole_coupling_size_MHz": 5.65, "highest_NQR_line_MHz": 1.64}, "O2": {"Vzz_1e21_V_per_m2": 9.27, "asymmetry": 0.24, "isotope": "17O", "quadrupole_coupling_size_MHz": 5.74, "highest_NQR_line_MHz": 1.7}}}, "structure": {"cell": {"a": 9.91, "b": 5.318, "c": 8.357, "beta": 113.1}, "sites": [["Cs", "2a", 0, 0, 0], ["K", "4i", 0.182, 0, 0.6204], ["C", "4i", 0.4713, 0, 0.2952], ["O", "4i", 0.3316, 0, 0.2204], ["O", "8j", 0.0425, 0.2922, 0.3319]], "relaxed_in": "r²SCAN", "starting_structure": "a calculated one from the Alexandria database"}, "ground_state": {"method": "r²SCAN", "program": "dft", "energy_above_hull_meV_per_atom": 39, "magnetic_order": "ferromagnetic", "kind_of_order_is_decided_in_this_method": false}, "notes_on_the_results": {"notes": ["At Cs, C, O1 and O2, a coarser mesh of k-points may change the gradient by up to a quarter, or by 0.04 × 10²¹ V/m² where it is small.", "The remaining notes are on the crystal's structure and ground state.", "The crystal's relaxation began in space group P-1 with 11 atoms in the primitive cell, and ended within 0.03 Å of the higher symmetry of space group C2/m.", "The magnetic order is undecided, since a rougher run with opposed spins, which are slight within the atomic spheres, ended near or below parallel spins and wasn't followed up.", "The ground state's Fermi level lies about 0.1 eV above a gap of about 0.5 eV, with 1 electron between them for every 11 atoms, and about 0.2 eV below a gap of about 4.0 eV, with 1 hole between them for every 11 atoms. The crystal's carriers and moments are those of holes in its anions' p bands. A functional without exact exchange spreads such holes too far, and so can a hybrid on the same symmetric structure. A real crystal would probably trap them, on single anions or in bonds between two, and not be a magnetic metal."]}, "run_times": {"this_property": ["r²SCAN single point with electric field gradients, 2 runs (11 atoms, spin-polarised): 74 s (480 k-points) and 1.9 min (1,008 k-points) on 16 vCPUs (Intel Xeon)."]}}